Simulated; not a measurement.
{"formula": "BaFeAsO", "space_group": "P4/nmm", "property": "magnetocrystalline anisotropy and orbital moments", "method": {"name": "r²SCAN with spin–orbit coupling, in the projected form, by second variation, summed by tetrahedra", "program": "dft", "known_error": "On 20 ferromagnetic metals in our tests, given their measured structures and orders, it had the measured easy direction for 16 and the anisotropy constant within a factor of two for 10, but another order can reverse its sign. r²SCAN has no unique form for spins that can tilt. On 60 random magnets with small cells, in the DFT code but with smearing, older PAW data and coarser k-meshes, the spin–orbit part in its multicollinear form, which we trust less, differed from the projected form's by a median of 21%, and had the other sign for 6. In the projected form, second variation came within 10% of self-consistent runs for 56 of the 58 of those that had both."}, "notes": ["These values belong to the calculated collinear order, which may well not be the real one, and another order would have others.", "In the calculated order, spins are opposed in all of the Fe–Fe pairs at 2.95 Å and in none at 4.18 Å. The real crystal's pattern can be another.", "The anisotropy is for 0 K, and includes the dipolar energy. We haven't tested the orbital moments against measurements.", "The remaining notes are on the crystal's structure and ground state.", "In square sheets of Fe in tetrahedra, r²SCAN gives moments that are too large, and often a gap. Real crystals with such sheets are mostly metals, with smaller moments or, as in FeSe and LiFeAs, no magnetic order.", "r²SCAN can give a metal moments that are too large, or that the real one lacks, and can choose the wrong order."], "structure": {"origin_choice": 2, "cell": {"a": 4.178, "c": 10.328}, "sites": [["Ba", "2c", 0.25, 0.25, 0.3687], ["Fe", "2a", 0.75, 0.25, 0], ["As", "2c", 0.25, 0.25, 0.8785], ["O", "2b", 0.75, 0.25, 0.5]], "relaxed_in": "r²SCAN", "starting_structure": "a calculated one from the Open Quantum Materials Database"}, "values": {"anisotropy_constant_MJ_per_m3": 0.49, "anisotropy_energy_meV_per_magnetic_atom": 0.28, "easy_axis": "c", "direction_is_clear_of_the_k_point_error": true, "orbital_moments_μB": {"spins along c": {"Fe": 0.074, "O": 0.019}, "spins along a": {"Fe": 0.076, "O": 0.004}}}, "ground_state": {"method": "r²SCAN", "program": "dft", "energy_above_hull_meV_per_atom": 289, "magnetic_order": "ferrimagnetic"}, "notes_on_the_results": {"notes": ["Spin–orbit coupling is added to the collinear state by second variation. In r²SCAN the spin moments within atomic spheres are Fe ±2.97, O 0.33 μB. The magnetic atoms are taken to be those of Fe.", "The easy axis is c. Spins at right angles to it, along a, cost 0.277 meV per magnetic atom more, so K = 0.49 MJ/m³, to within about 0.03 from the k-points and how they are summed.", "In meV per magnetic atom, the energy along a less that along c is made of +0.203 from spin–orbit coupling in second variation with smearing, +0.037 from removing the smearing and +0.037 from the dipolar fields between the atoms (without a sample's shape). Half the change in each element's spin–orbit energy is Ba +0.000, Fe +0.058, As +0.095, O +0.045. That splits what two elements cause together equally between them, and would add up to the first part if second order were exact.", "Orbital moments are means over a site's atoms, projected on orthogonalised (Löwdin) atomic orbitals, in second variation, and positive where parallel to the atom's spin.", "The dipolar part is summed over the spin density of the run without spin–orbit coupling. It leaves out each atom's field on itself, taking an atom to be all the points that lie nearest to it. With touching spheres as the atoms, it would be +0.039 meV per magnetic atom, in place of +0.037.", "In its projected form, r²SCAN sees the spin density only along the direction that is being tested, so a tilt of the spins away from that direction has no exchange field.", "The finest k-mesh has 1,600 points. The directions' energies are summed on it by tetrahedra, which have no smearing but converge more slowly with the k-mesh. The density, the spin and orbital moments and the elements' shares have a Gaussian smearing of 0.1 eV. The PAW data and the cutoff, of 594 eV, are the defaults of the DFT code."]}, "run_times": {"this_property": ["r²SCAN single point (8 atoms, 200 k-points, spin-polarised): 36 s on 4 vCPUs (Intel Xeon).", "NumPy and SciPy, dipolar sum over the spin density: 5 s on 4 vCPUs (Intel Xeon).", "r²SCAN single point with force-theorem magnetic anisotropy, continued from the converged state (8 atoms, 200 k-points, 1,600-point k-mesh for the non-self-consistent bands, spin-polarised): 3.8 min on 4 vCPUs (Intel Xeon).", "Together these used 18 vCPU-minutes."]}}